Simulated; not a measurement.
{"formula": "Na2Ta4O11", "space_group": "R-3c", "property": "point defect", "of": {"defect": "F on O's site", "site": ["O", "36f", 0.0319, 0.2775, 0.5307]}, "method": {"name": "r²SCAN supercell at one k-point, searched from several starting structures in PBEsol, corrected for its size, and set against HSE06's band edges", "program": "VASP 6.6.1, with our DFT code for the band edges and the permittivity, and pydefect 0.10.1 for the correction"}, "notes": ["Charges from +1 to −1 were calculated, in a supercell of 102 atoms whose images lie 10.8 Å apart. There, at one mean-value k-point, away from Γ, VASP relaxed twelve defect structures with PBEsol, and then, with r²SCAN, the best at each charge that the defect held. A relaxation stops, often at its first step in the second functional, once it is predicted to gain under 4 meV more in the first or 8 meV in the second, and that gain is counted. One that runs out of steps may have up to 50 meV left. The size correction (after Kumagai and Oba) uses a static permittivity of 43 to 75 by axis. Of three sites it is on the one that is lowest at a charge of +1, by 0.29 and 0.80 eV in PBEsol. Its other charges were started only there, and on another site its levels may differ.", "Only the nearest neighbours are listed, so longer bonds may be left out. In such a compound of Ta, HSE06's gap may be too wide as well as too narrow, and the levels' depths err with it. The edges' error also passes into the formation energies of charged states, and of those with a shallow or localised carrier.", "The remaining notes are on the crystal's structure and ground state.", "In a wide-gap oxide of Ti, V, Nb, Ta, Mo or W, the gap in r²SCAN is typically 0 to 15% below the measured edge of absorption, by our tests.", "With spin–orbit coupling a gap in r²SCAN is usually too narrow, so it needn't be nearer the real one than the gap without."], "caution": "Some of these results are doubtful; see the notes after them.", "values": {"host_band_gap_eV": 5.01, "stable_charges": [1, 0], "further_charges_may_be_stable": true, "transition_levels": [{"charges": "+1/0", "above_valence_band_eV": 4.62, "below_conduction_band_eV": 0.39, "kind": "electron localised at the defect"}], "formation_energy_with_fermi_level_at_valence_band_top_eV": {"+1": -3.8, "0": 0.82}, "formation_energy_with_fermi_level_in_mid_gap_eV": -1.29, "growth_for_these_energies": {"favours_the_defect": "most", "chemical_potentials_from_elements_at_0_K_eV": {"F": -4.4, "O": -4.08}, "in_equilibrium_with": ["solid NaTa₃O₈ (structure by analogy)", "solid NaTa₄O₈ from the Materials Project", "solid NaTaO₂F₂ (structure by analogy)"]}, "unpaired_electrons": {"+1": 0, "0": 1}, "capture_of_a_carrier": {"charge_before": 0, "captures": "hole", "zero_phonon_line_eV": 4.62, "relaxation_energy_eV": 0.66, "mean_phonon_energy_meV": 84, "huang_rhys_factor": 7.9, "classical_barrier_to_nonradiative_capture_eV": 5.94, "emission_peak_if_radiative_eV": 3.96, "emission_width_at_300_K_eV": 0.58}}, "structure": {"cell": {"a": 6.212, "c": 36.685}, "sites": [["Na", "12c", 0, 0, 0.1655], ["Ta", "6b", 0, 0, 0], ["Ta", "18e", 0.3633, 0, 0.25], ["O", "12c", 0, 0, 0.0939], ["O", "18e", 0.752, 0, 0.25], ["O", "36f", 0.0319, 0.2775, 0.5307]], "relaxed_in": "r²SCAN", "starting_structure": "a measured one from the Crystallography Open Database"}, "ground_state": {"method": "r²SCAN", "program": "our DFT code", "energy_above_hull_meV_per_atom": 0, "magnetic_order": "none"}, "notes_on_the_results": {"notes": ["Aligned by the mean electrostatic potential, HSE06's valence-band top lies 0.71 eV below r²SCAN's, and its conduction-band bottom 0.31 eV above r²SCAN's, whose gap is 3.99 eV with the supercell's settings. These values leave out spin–orbit coupling, which narrows the ground state's gap by 0.13 eV. Unless it is said below, a deep level stays put while those edges move, so its depth changes by that edge's shift.", "At the level (+1/0) the electron is localised on a single Ta (one with 1 F and 6 O neighbours). Its energy is taken from the orbital that it fills, in the distorted cell with that orbital empty, since r²SCAN would spread it out, and moves with the conduction-band bottom from r²SCAN to HSE06. It isn't known whether the defect can turn negative, since no starting structure put a second electron into the first one's distortion.", "At a charge of +1, it has 2 Ta at 2.15 to 2.19 Å and 1 Na at 2.48 Å, where O had 2 Ta at 1.97 Å and 1 Na at 2.45 Å. At a charge of 0 the defect has the localised electron. 57% of its orbital is on one Ta, with 15% in all on two more Ta nearby. The first Ta's 6 bonds to O, of 1.86 to 2.36 Å, lengthen by between 0.00 and 0.07 Å, and its bond to F, of 2.15 Å, lengthens by 0.03 Å.", "At a charge of 0 the defect can capture a hole from the valence-band top, which frees 4.62 eV. The atoms then move, by 1.7 amu^½ Å in mass-weighted distance, and give 0.66 eV to phonons, so the emission peaks at 3.96 eV. Of that relaxation, 0.31 eV is the correction for the cell's size, mostly for the ions' polarisation beyond it. The motion and its forces are only those within the cell. By the forces that set off that motion, the phonons' mean energy is 84 meV, and so the Huang–Rhys factor is 7.9. That makes the band 0.55 eV wide at half its height in the cold, and 0.58 eV at 300 K. The two states' parabolas cross 5.9 eV up, which is the classical barrier to capture without light. Any error in HSE06's gap passes into these energies. Stiff modes rule the phonons' mean energy, so the Huang–Rhys factor is a lower bound. The hole is taken from its band's edge, though by this method it first traps itself in this crystal, by 0.77 eV, which would lower the zero-phonon line by as much. In our tests in GaN, this method's emission peaks were 0.15 to 0.9 eV too low.", "At a charge of −1 the extra electrons spread widely from each of the search's usual starting structures that settled in PBEsol, whose conduction band lies too low. So four distorted starting structures were relaxed again at a k-point where that band lies 0.17 eV higher. None gave a settled structure with those electrons localised in the gap. A DX centre isn't ruled out.", "By this method an electron also traps itself in the perfect crystal, by perhaps 0.21 eV, so no more than the rest of its depth binds it to the defect.", "F₂ and O₂ are taken as no richer than at 1000 K and 1 bar, and all else is at 0 K. With the Fermi level less than 3.80 eV above the valence-band top its energy is below zero, so it would form until it had pushed the Fermi level back.", "The remaining notes are on the crystal's structure and ground state.", "The ground state's band edges weren't searched for again with spin–orbit coupling, so its gap with that may be too wide."], "on_the_method": {"known_error": "Twenty donors' levels were 0.15 eV from measured ones on average, but the seven deeper than 0.1 eV were 0.4 off and the worst 1.4; formation energies were 0.5 eV off for Schottky and Frenkel pairs, nearly all in halides, and a like calculation of neutral oxygen vacancies was 0.8 eV off."}}, "run_times": {"this_property": ["Our DFT code, r²SCAN single point (34 atoms, 32 k-points): 26 s on 4 vCPUs (Intel Xeon).", "Our DFT code, HSE06 single point (34 atoms, 16 k-points): 34 s on 16 vCPUs (AMD EPYC).", "Our DFT code, r²SCAN single point with band energies (34 atoms, 50 k-points, bands at 4 k-points): 13 s on 4 vCPUs (AMD EPYC).", "Our DFT code, r²SCAN DFPT Γ-point phonons, permittivity and Born charges with their ground state (34 atoms, 32 k-points, further k-points of its own for the field's response): 93 s on 16 vCPUs (AMD EPYC).", "pydefect, finite-size charge corrections, 16 runs: 2 to 4 s each on 4 vCPUs (Intel Xeon), summing to 37 s.", "Its runs, timed or not, include those on the perfect crystal, and any on an element, but not those behind its hull of competing phases."]}}